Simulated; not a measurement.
{"formula": "Ti2At3Cl3", "space_group": "P-62m", "property": "refractive index and optical absorption", "method": {"name": "r²SCAN+rVV10 by independent particles, moved to HSE06's gap, without excitons, local fields, phonons or spin–orbit coupling", "program": "dft", "known_error": "We have no test on magnets, and in our tests on 54 other crystals with direct gaps over 1.2 eV, it missed the refractive index measured below the gap by 3% on average."}, "notes": ["Spin–orbit coupling, which is left out, narrows the band gap by an estimated 0.06 eV, and may move the onsets by as much.", "HSE06 can hold up moments and open a false gap in a compound that is really a metal, as many with one d electron or a mixed valence are.", "The onsets share the error of HSE06's gap. In our tests on 44 magnetic insulators of 3d metals, HSE06 missed the measured gap, mostly an edge of absorption, by 0.7 eV on average, and was usually too wide.", "The remaining notes are on the crystal's structure and ground state.", "Nearly all the compounds of At from which the hull is built are copies of like elements' compounds, so a missing competing phase is likelier than usual.", "Spin–orbit coupling, left out unless a result names it, is strong in At. In our r²SCAN tests it raised four astatides' formation energies by 0.2 eV per At atom, lowered KAtF₄'s by as much, and narrowed the astatides' gaps by up to 0.9 eV.", "Without a U, the gap in r²SCAN+rVV10 of a compound with moments on an open d shell can be several times too narrow.", "r²SCAN+rVV10 can choose the wrong magnetic order, or give one to a crystal that really has none."], "caution": "Some of these results are doubtful; see the notes after them.", "structure": {"cell": {"a": 7.138, "c": 6.128}, "sites": [["Ti", "2e", 0, 0, 0.2669], ["At", "3f", 0.3326, 0, 0], ["Cl", "3g", 0.7265, 0, 0.5]], "relaxed_in": "r²SCAN+rVV10", "starting_structure": "a guess, made by putting other elements into another crystal's structure, with its cell estimated from like compounds, by learned potentials and a fit to DFT's volumes"}, "values": {"refractive_index_at_long_wavelengths": 2.22, "electronic_permittivity": 4.92, "refractive_index_at_589_nm": 2.42, "refractive_index_at_589_nm_by_polarisation": {"across c": 2.34, "along c": 2.56}, "birefringence_at_long_wavelengths": 0.176, "birefringence_at_589_nm": 0.234, "abbe_number": null, "onset_of_direct_absorption_at_1_per_μm_eV": 2.26, "onset_above_band_gap_eV": 0.04, "onset_of_direct_absorption_at_10_per_μm_eV": 3.22, "direct_absorption_at_589_nm_per_μm": 0, "efficiency_of_an_ideal_solar_cell_0.5_μm_thick_by_direct_absorption_percent": 14.8}, "ground_state": {"method": "r²SCAN+rVV10", "program": "dft", "energy_above_hull_meV_per_atom": 27, "magnetic_order": "antiferromagnetic"}, "notes_on_the_results": {"notes": ["Every transition is moved up by 1.68 eV, which makes the least direct gap 2.24 eV, as in HSE06. That is also its band gap, to within 0.02 eV.", "The transition across r²SCAN+rVV10's least direct gap is forbidden or nearly so: its Kane energy 2|p|²/m is under 0.01 eV. The first transition at that point whose mean Kane energy is 1 eV or more lies 1.26 eV higher.", "The polarisations' onsets lie close together: their spread, from where one reaches 1 per μm to where all do, is 0.03 eV.", "Up to 9 eV, the mean ε₂, smoothed by 0.1 eV, has 7 peaks, of which the lowest in energy and the most prominent are 0.56 at 2.4 eV, 6.1 at 3.5 eV, 6.1 at 6.1 eV and 4.4 at 8.7 eV.", "The mean index rises by 0.0827 from 656 to 486 nm, for an Abbe number of 17.2, which doesn't count, since the crystal absorbs at or near those wavelengths.", "Sunlight (AM1.5G) offers 10.3 mA/cm² above the band gap of 2.22 eV, of which a film 500 nm thick on a mirror, with no reflection at its front, absorbs 8.4. With only the radiative loss of a perfect absorber with that gap, a film's efficiency would be 14.8%. That is as uncertain as the absorption near the edge.", "The shift exceeds the gap that it corrects, so the strength of the absorption near the edge is uncertain. Where that absorption is strong, the index is uncertain too, even at long wavelengths. In a magnet one shift for all transitions is crude, and those within an ion's own shell, which colour many such crystals, are missing. Local fields would lower the index and the absorption most for light polarised perpendicular to its chains. If p, d or f levels of At form a band edge, spin–orbit coupling mixes them, which can brighten a weak or forbidden transition, though not one that parity forbids.", "The order of its spins splits polarisations that the given structure makes alike, so the spread of the onsets is unsure, and the birefringence may owe something to that order."]}, "run_times": {"this_property": ["HSE06 single point with band energies (16 atoms, 18 k-points, bands at 9 k-points, spin-polarised): 2.4 min on 16 vCPUs (AMD EPYC).", "r²SCAN+rVV10 single point with independent-particle optics, 2 runs (16 atoms, 72 k-points, spin-polarised): 2.3 min (1 k-point for the optics, 47 empty bands) and 46 min (113 empty bands, k·p interpolation between the k-points) on 16 vCPUs (Intel Xeon).", "Together these used 13 vCPU-hours."]}}